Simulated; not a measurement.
{"formula": "Ca4Bi2O", "space_group": "I4/mmm", "property": "point defect", "of": {"defect": "interstitial Ca"}, "method": {"name": "r²SCAN+rVV10 supercell at one k-point, searched from several starting structures in PBEsol, relaxed in VASP, given its energies by single points in our DFT code, corrected for its size, and set against HSE06's band edges", "program": "VASP 6.6.1 for the supercells' structures, with our DFT code for their energies, our DFT code for the band edges and the permittivity, and pydefect 0.10.1 for the correction", "known_error": "This sort of defect wasn't checked systematically, but donors' levels deeper than 0.1 eV were 0.4 eV from measured ones on average, and anion vacancies' 0.6 eV; formation energies were 0.5 eV off for Schottky and Frenkel pairs, nearly all in halides, and a like calculation of neutral oxygen vacancies was 0.8 eV off. All those tests but the oxygen vacancies' had VASP's energies for the supercells, and not our DFT code's. The cells weren't relaxed again in our DFT code, which would usually change the energies only slightly."}, "notes": ["Charges from +2 to 0 were calculated, in a supercell of 49 atoms whose images lie 10.5 Å apart. There, at one mean-value k-point, away from Γ, VASP relaxed six defect structures with PBEsol, and then, with r²SCAN+rVV10, the best at each charge that the defect held. A relaxation stops, often at its first step in the second functional, once it is predicted to gain under 4 meV more in the first or 8 meV in the second, and that gain is counted. One that runs out of steps may have up to 50 meV left. The size correction (after Kumagai and Oba) uses a static permittivity of 18 to 44 by axis.", "Only its likeliest places were calculated, so a lower one may have been missed. Only the nearest neighbours are listed, so longer bonds may be left out.", "The remaining notes are on the crystal's structure and ground state.", "Without spin–orbit coupling, the gap in r²SCAN+rVV10 of a compound of Pb, Bi or Po can be far wider than the real one, as it is in PbTe and Bi₂Te₃.", "With spin–orbit coupling a gap in r²SCAN+rVV10 is usually too narrow, so it needn't be nearer the real one than the gap without."], "caution": "Some of these results are doubtful; see the notes after them.", "values": {"host_band_gap_eV": 1.43, "stable_charges": [2, 1, 0], "further_charges_may_be_stable": true, "transition_levels": [{"charges": "+2/+1", "above_valence_band_eV": 1.4, "below_conduction_band_eV": 0.02, "kind": "shallow donor"}, {"charges": "+1/0", "above_valence_band_eV": 1.42, "below_conduction_band_eV": 0.01, "kind": "shallow donor"}], "formation_energy_with_fermi_level_at_valence_band_top_eV": {"+2": -0.1, "+1": 1.3, "0": 2.72}, "formation_energy_with_fermi_level_in_mid_gap_eV": 1.32, "growth_for_these_energies": {"favours_the_defect": "most", "chemical_potentials_from_elements_at_0_K_eV": {"Ca": 0.0}, "in_equilibrium_with": ["elemental Ca"]}, "opposite_growth": {"chemical_potentials_from_elements_at_0_K_eV": {"Ca": -1.91}, "in_equilibrium_with": ["elemental Bi", "solid CaO from the Materials Project"], "adds_to_formation_energy_eV": 1.91}}, "structure": {"cell": {"a": 4.715, "c": 16.432}, "sites": [["Ca", "4c", 0, 0.5, 0], ["Ca", "4e", 0, 0, 0.1632], ["Bi", "4e", 0, 0, 0.3594], ["O", "2a", 0, 0, 0]], "relaxed_in": "r²SCAN+rVV10", "starting_structure": "a calculated one from the Materials Project"}, "ground_state": {"method": "r²SCAN+rVV10", "program": "our DFT code", "energy_above_hull_meV_per_atom": 0, "magnetic_order": "none"}, "notes_on_the_results": {"notes": ["Aligned by the mean electrostatic potential, HSE06's valence-band top lies 0.15 eV below r²SCAN+rVV10's, and its conduction-band bottom 0.16 eV above r²SCAN+rVV10's, whose gap is 1.11 eV with the supercell's settings. These values leave out spin–orbit coupling, which narrows the ground state's gap by 0.52 eV. Unless it is said below, a deep level stays put while those edges move, so its depth changes by that edge's shift.", "The formation energies and levels are from single points in our DFT code with r²SCAN+rVV10, at the same k-point, on the structures that VASP relaxed: the perfect cell's and the defect's at a charge of +2. The elements' energies are our DFT code's too, as the chemical potentials are. The structures, the spins, the orbitals that decide which states count and the band masses are VASP's. So are r²SCAN's own gap and band edges above.", "The level (+2/+1) is shallow: no deeper state of its electron was found by a search that began in PBEsol, and a hydrogen-like model with a calculated band mass of 0.26 free-electron masses binds it by roughly 0.024 eV. The level (+1/0) is shallow: no deeper state of its electron was found by a search that began in PBEsol, and a hydrogen-like model with a calculated band mass of 0.26 free-electron masses binds it by under 0.01 eV.", "At a charge of +2, it has 4 Bi at 2.99 Å and 4 Ca at 3.14 to 3.17 Å.", "No run was made at a negative charge, since the search stops where PBEsol shows no level of the defect's own for more electrons, so such a state isn't ruled out.", "O₂ is taken as no richer than at 1000 K and 1 bar, and all else is at 0 K. With the Fermi level less than 0.05 eV above the valence-band top its energy is below zero, so it would form until it had pushed the Fermi level back."]}, "run_times": {"this_property": ["Our DFT code, r²SCAN single point, 2 runs (7 atoms): 5 s (75 k-points) and 6 s (243 k-points) on 4 vCPUs (AMD EPYC).", "Our DFT code, r²SCAN single point with band energies, 4 runs (7 atoms): from 5 s (75 k-points, bands at 12 k-points) to 8 s (75 k-points, bands at 39 k-points) on 4 vCPUs (AMD EPYC), summing to 25 s.", "Our DFT code, HSE06 single point with band energies (7 atoms, 147 k-points, bands at 3 k-points): 61 s on 16 vCPUs (AMD EPYC).", "Our DFT code, r²SCAN DFPT Γ-point phonons, permittivity and Born charges with their ground state (7 atoms, 147 k-points, 1,176-point k-mesh for the density and further k-points of its own for the field's response): 82 s on 16 vCPUs (AMD EPYC).", "Our DFT code, r²SCAN DFPT Γ-point phonons with their ground state (7 atoms, 512 k-points): 41 s on 16 vCPUs (AMD EPYC).", "pydefect, finite-size charge corrections, 5 runs: 2 to 3 s each on 4 vCPUs (AMD EPYC), summing to 11 s.", "Our DFT code, r²SCAN+rVV10 single point, 2 runs (1 k-point): 44 s (50 atoms, charged cell) and 97 s (49 atoms) on 4 vCPUs (Intel Xeon).", "Our DFT code, r²SCAN+rVV10 single point with band energies (7 atoms, 147 k-points, bands at 4 k-points): 33 s on 4 vCPUs (Intel Xeon).", "Its runs, timed or not, include those on the perfect crystal, and any on an element, but not those behind its hull of competing phases."]}}